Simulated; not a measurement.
{"material": "amorphous In₅₀Ga₂₃Sn₁₈Zn₉ oxide", "nominal_atomic_percent": {"Ga": 9.04, "In": 19.65, "O": 60.71, "Sn": 7.07, "Zn": 3.54}, "how_its_cells_were_made": "The learned potential PET-MAD-S 1.6 cooled 6 melts of about 99 atoms (starting temperature 3300 to 3800 K) at 72 to 84 K/ps, with its pressure corrected to DFT's, to 45% of their starting temperature, and then to 300 K in a few ps. VASP, in r²SCAN+rVV10 without spin, then relaxed each glass's atoms and volume at 0 K. Springs kept the hot anions from pairing. So fast a quench leaves more disorder than a real glass has, and the composition may really crystallise or unmix.", "cell": "Number 3 of 6. One cell's values scatter about the glass's.", "atoms_in_the_cell": {"Ga": 9, "In": 21, "O": 63, "Sn": 7, "Zn": 4}, "structure": {"method": "A learned potential's quench, last relaxed in r²SCAN+rVV10 by our DFT code.", "cubic_cell_side_angstrom": 10.962, "positions_angstrom": {"Ga": [[0.09, 7.64, 2.84], [1.79, 4.47, 9.6], [10.07, 5.99, 8.27], [8.33, 8.7, 9.18], [4.68, 8.51, 2.74], [4.71, 4.85, 9.59], [9.6, 5.52, 4.76], [3.92, 5.22, 3.82], [0.91, 1.0, 6.93]], "In": [[8.83, 2.65, 3.19], [6.26, 4.53, 1.36], [9.8, 3.61, 0.04], [2.32, 9.89, 4.37], [6.32, 3.4, 5.26], [8.19, 9.68, 3.11], [3.21, 9.8, 8.3], [5.15, 8.04, 10.25], [6.85, 2.1, 10.61], [5.59, 9.96, 5.52], [1.0, 1.03, 10.01], [0.68, 8.03, 10.21], [0.81, 4.2, 3.13], [8.66, 7.09, 0.69], [7.39, 4.19, 8.33], [1.69, 4.86, 6.55], [8.85, 0.93, 8.17], [4.66, 6.75, 6.81], [0.52, 0.92, 2.23], [6.86, 6.52, 3.98], [3.32, 2.94, 1.3]], "O": [[7.9, 9.9, 7.82], [0.27, 7.52, 8.25], [1.96, 9.57, 6.64], [0.77, 3.13, 10.4], [0.0, 6.1, 5.94], [1.49, 0.68, 5.1], [4.74, 10.29, 2.0], [9.73, 0.53, 3.4], [10.0, 1.41, 6.39], [4.12, 8.95, 4.47], [2.06, 2.3, 2.97], [1.86, 10.24, 2.32], [3.23, 4.4, 8.09], [2.5, 4.32, 4.59], [4.58, 10.16, 10.06], [3.78, 8.32, 0.94], [6.26, 7.98, 6.1], [10.88, 0.36, 8.42], [4.36, 0.83, 4.15], [9.64, 8.84, 10.47], [7.59, 0.3, 9.88], [2.5, 0.96, 8.34], [1.86, 2.66, 6.57], [6.46, 8.39, 3.12], [4.82, 10.75, 7.21], [4.16, 7.92, 8.47], [6.96, 1.94, 3.87], [2.28, 4.75, 1.78], [10.28, 3.68, 4.64], [3.45, 3.67, 10.33], [5.3, 5.48, 5.07], [9.48, 8.4, 2.19], [7.15, 8.1, 10.48], [5.29, 2.03, 1.08], [0.5, 4.71, 8.27], [7.7, 10.11, 5.09], [10.13, 9.19, 6.1], [1.09, 7.54, 1.3], [6.38, 4.17, 10.26], [4.81, 3.95, 2.77], [10.53, 2.97, 1.98], [7.96, 3.16, 1.24], [2.63, 6.72, 6.27], [2.49, 1.17, 0.51], [10.51, 5.89, 3.11], [3.86, 6.75, 2.84], [8.97, 4.89, 7.21], [7.5, 2.67, 6.83], [5.48, 2.02, 8.85], [7.86, 4.57, 4.29], [5.7, 5.42, 8.1], [7.36, 6.11, 1.94], [0.99, 8.28, 4.28], [8.65, 2.75, 9.39], [7.44, 0.08, 1.75], [2.01, 6.24, 10.18], [10.45, 0.65, 0.45], [4.46, 2.76, 6.02], [8.64, 7.16, 4.82], [9.58, 5.69, 10.31], [8.57, 7.3, 8.01], [1.88, 9.75, 10.11], [4.7, 6.04, 0.1]], "Sn": [[3.18, 10.28, 0.69], [5.77, 0.91, 2.63], [2.84, 6.49, 1.03], [0.85, 7.92, 6.32], [2.91, 2.17, 4.8], [3.79, 2.44, 7.92], [8.26, 8.44, 6.34]], "Zn": [[9.83, 10.86, 5.2], [8.86, 10.63, 0.33], [5.91, 0.04, 8.79], [9.42, 3.23, 6.35]]}}, "density": {"method": "The volume that VASP's r²SCAN+rVV10 gave after the learned potential's quench.", "known_error": "It was 4% from the measured density (root mean square) in 45 oxide glasses and dense films.", "g_per_cm3": 6.48}, "thermal_conductivity": {"method": "Calculated by the harmonic theory of Allen and Feldman, in r²SCAN+rVV10 without spin, by our plane-wave PAW DFT code. That relaxed the cell's atoms again at its volume, to 0.003 eV/Å, and found its force constants by perturbation theory, at 500 eV and Γ. They were interpolated to 4×4×4 wavevectors, with the long-ranged forces of the Born charges. A mode's diffusivity sums its couplings to the others by the heat flux, and we gave that sum's delta function a Gaussian's standard deviation of 0.97 meV, which is four spacings of the lower half of the modes. The modes have Bose–Einstein statistics, and the structure is frozen at every temperature. Anharmonicity, the long free paths of sound waves, any electrons' heat and a film's interfaces are left out.", "known_error": "It usually reads low, and it failed its check on films. For about 55 bulk oxide glasses at room temperature, it gave a median 0.8 of the measured value, and 0.65 to 1.1 for eight in ten. About a quarter of those were measured as diffusivities, which we multiplied by our own heat capacities. For 19 oxide and nitride films the median was 0.8 too, but that range was 0.5 to 1.6, and it predicted the changes between one laboratory's films no better than assuming none. In–Zn and In–Ga–Zn oxides read 0.45 to 0.75, and no oxide of Hf or Zr could be checked. Other temperatures are nearly unchecked, and the cold values can be much lower still, as Si₃N₄'s was at 100 K.", "cautions": ["Some of these results are doubtful; see the notes after them."], "at_300_k_w_per_m_k": 0.832, "along_x_y_and_z_at_300_k_w_per_m_k": [0.883, 0.765, 0.847], "by_temperature_w_per_m_k": {"100 K": 0.48, "150 K": 0.622, "200 K": 0.719, "250 K": 0.786, "300 K": 0.832, "400 K": 0.888, "500 K": 0.918, "600 K": 0.936}, "notes_on_the_results": {"cautions": ["In this cell, some interpolated modes away from Γ are imaginary, and are left out."]}}, "dielectric_response": {"method": "Perturbation theory in r²SCAN+rVV10 by our DFT code, on a shifted 2×2×2 mesh, with the ions' part from the harmonic modes at Γ. One soft mode can dominate that part in a cell.", "known_error": "These weren't themselves checked against measurements. In 356 oxide cells both constants were a median 2% above those of a method in VASP, whose static constant erred by about 25% against measured oxides. That one was 1.6 to 1.8 times too high for five of nine films with much La or Zr, and only 0.4 to 0.6 of the four highest measured constants, those of Nb₂O₅, SrTa₂O₆, LaLuO₃ and a bismuth borate.", "electronic_dielectric_constant": 4.35, "static_dielectric_constant": 17.0, "mean_born_charges_e": {"Ga": 3.03, "In": 3.29, "O": -2.12, "Sn": 4.04, "Zn": 2.17}}, "run_times": ["r²SCAN+rVV10 relaxation, perturbation theory with a field and Allen–Feldman sums in our DFT code (104 atoms): 650 s on 16 vCPUs (AMD EPYC)."]}